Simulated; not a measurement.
{"formula": "CoSe2", "space_group": "Pa-3", "property": "relaxed structure and ground state", "method": {"name": "r²SCAN+D4", "program": "dft", "in_general": "The crystal is relaxed with density functional theory in a plane-wave PAW code, using r²SCAN+D4, with spin. That is r²SCAN, a meta-GGA functional, with the D4 correction for dispersion forces. DFT starts from a learned potential's guess (PET-MAD or PET-OMat) where that lies near the starting structure, and from the starting structure too where the guess goes far. A few collinear magnetic orders are tried wherever a moment survives, and the relaxation keeps the starting symmetry unless such an order lowers it. All this is at 0 K, for perfectly ordered crystals, without zero-point energy, spin–orbit coupling or a Hubbard U. D4 adds an attraction between pairs of atoms, whose strength goes by their elements, their numbers of neighbours and their estimated charges, and a term for triples. For many elements the pairs' strength can change abruptly with the number of neighbours, which put steps of up to 40 meV per atom in the energies of their measured crystals as we scaled the cells. Such steps turned up with Be, Na, Mg, K, Ca, Cr, Mn, Fe, Co, Ni, Rb, Sr, Tc, Ru, Pd, In, Sn, Cs, Ba, Eu, Re, Os, Tl and Pb, though seldom with some of them. Smaller ones, of up to about 7 meV per atom, also turned up with some of the other elements, most often Mo and W.", "caveats": ["In our tests, without D4, r²SCAN made most magnetic metals' net moments too large, a few by over half. A weak moment can be several times too large, and even a large one may not be real.", "The ground state's runs didn't search the filling of the open d or f shell, so a state of lower energy, perhaps with a gap, may have been missed."]}, "notes": ["The Co ions lie on a symmetry axis with their d level partly filled, and no run started from a Jahn–Teller distortion that alternates from ion to ion. So r²SCAN+D4 could have missed a gap that needs such a distortion, or an order of the orbitals or charges.", "In our tests, without D4, r²SCAN made most magnetic metals' net moments too large, a few by over half. A weak moment can be several times too large, and even a large one may not be real.", "The dispersion term of r²SCAN+D4 can change abruptly with an atom's number of neighbours. As we scaled measured crystals' cells, this put steps of up to 9 meV per atom in the energies of some with Co. We didn't check this crystal or its elements' references for such a step. One could make its cell and energy wrong."], "values": {"volume_Å3_per_atom": 16.73, "density_g_per_cm3": 7.18, "formation_energy_eV_per_atom": -0.357, "band_gap_eV": 0.0, "magnetic_order": "ferromagnetic", "net_spin_moment_μB_per_formula_unit": 1.0, "largest_atomic_spin_moment_μB": 1.09}, "structure": {"cell": {"a": 5.855}, "sites": [["Co", "4a", 0, 0, 0], ["Se", "8c", 0.3803, 0.3803, 0.3803]], "relaxed_in": "r²SCAN+D4", "starting_structure": "a measured one from the Crystallography Open Database", "before_relaxation": {"space_group": "Pa-3", "cell": {"a": 5.859}, "sites": [["Co", "4a", 0, 0, 0], ["Se", "8c", 0.3795, 0.3795, 0.3795]]}}, "measured": ["Measured at an unlisted temperature: a = 5.859 Å (Acta Chemica Scandinavica, 1969; COD 9012536). The relaxed volume is 0.2% smaller. In the measured cell, the relaxed fractional coordinates put every atom within 0.01 Å of its measured place."], "notes_on_the_results": {"notes": ["Relaxed CoSe₂: space group Pa-3, 12 atoms in the primitive cell, 16.73 Å³ per atom, 7.18 g/cm³", "Neighbours: Co has 6 Se at 2.44 Å [CoSe₆ octahedron, angles 85 to 95°]. Se has 1 Se at 2.43 Å and 3 Co at 2.44 Å.", "Formation energy: −0.357 eV per atom, from ferromagnetic fcc Co (space group Fm-3m; r²SCAN+D4 puts this form 26 meV per atom lower than hcp Co) and trigonal Se (space group P3_121).", "Magnetism: ferromagnetic, with a net moment of 1.00 μB per formula unit (μ₀M = 0.232 T). The moments within atomic spheres, whose radii are about 0.4 of each atom's shortest bond and so grow with it, are Co 1.09, Se −0.03 μB.", "This is the lowest state found from 13 collinear starts. On the structure relaxed from parallel spins, rougher runs with fewer k-points give the states these energies in meV per Co, by the share of Co–Co pairs that are opposed: parallel, 0; 1/4 at 4.14 Å and half at 5.86 Å, +52; 1/3 at 4.14 Å and 1/3 at 5.86 Å, +61; half at 4.14 Å and 2/3 at 5.86 Å, +89. With each relaxed and with the full k-points, the best other state of short period (2/3 at 4.14 Å and none at 5.86 Å) lies 98 meV per Co higher. An order that turns over less often, as with two layers up and two down, or unevenly, as with one spin in four, lies closer to parallel spins, at +52 meV per Co with the full k-points, but isn't counted as the best other state. The list leaves out further states, from +102 up.", "Band gap (r²SCAN+D4): none, as the valence and conduction bands overlap, by at least 0.40 eV. The density of states at the Fermi level, averaged over about 0.1 eV, is 0.28 per eV per atom. Its spin polarisation is 98%, in favour of the majority spin. It is on the verge of being a half-metal, and isn't counted as one: the minority spin has a gap of 0.95 eV, with the Fermi level within 0.05 eV of its upper edge."]}, "run_times": {"this_calculation": ["r²SCAN+D4 single point, 6 runs (12 atoms): from 7 s (54 k-points, spin-polarised) to 29 s (432 k-points, spin-polarised) on 4 vCPUs, summing to 97 s.", "r²SCAN+D4 single point, 13 runs (spin-polarised): from 8 s (24 atoms, 4×4×4 k-mesh, light settings) to 88 s (24 atoms, 128 k-points, light settings) on 16 vCPUs, summing to 7.5 min.", "r²SCAN+D4 relaxation, 5 runs (spin-polarised): from 10 s (12 atoms, 250 k-points, 5 steps) to 2.7 min (24 atoms, 100 k-points, 7 steps) on 16 vCPUs, summing to 6.9 min.", "r²SCAN+D4 single point with band energies, 4 runs (12 atoms, 432 k-points, spin-polarised): from 13 s (bands at 14 k-points) to 82 s (bands at 227 k-points) on 16 vCPUs, summing to 2.3 min.", "r²SCAN+D4 single point with band energies (12 atoms, 432 k-points, bands at 2 k-points, spin-polarised): 24 s on 4 vCPUs (AMD EPYC).", "Together these used 4.6 vCPU-hours."]}}